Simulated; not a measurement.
{"formula": "Cs2HgSn3Se8", "space_group": "P2_12_12_1", "property": "a calculation that gave no result", "of": "relaxed structure and ground state", "method": {"name": "SCAN", "program": "VASP 6.6.1", "in_general": "The crystal is relaxed with density functional theory in VASP, a plane-wave PAW code, using SCAN, a meta-GGA functional, with spin. DFT starts from a learned potential's guess (PET-MAD or PET-OMat) where that lies near the starting structure, and from the starting structure too where the guess goes far. A few collinear magnetic orders are tried wherever a moment survives, and the relaxation keeps the starting symmetry unless such an order lowers it. All this is at 0 K, for perfectly ordered crystals, without zero-point energy, spin–orbit coupling, a Hubbard U or long-range dispersion forces. VASP gives the energies, forces and stresses, and our own optimiser moves the atoms and the cell, with the stress corrected for the finite cutoff."}, "notes": ["Its times may leave out other runs that it had begun."], "structure": {"relaxed_in": null, "starting_structure": "a measured one from the Crystallography Open Database", "before_relaxation": {"space_group": "P2_12_12_1", "cell": {"a": 7.92, "b": 12.666, "c": 18.538}, "sites": [["Cs", "4a", 0.2402, 0.1832, 0.1584], ["Cs", "4a", 0.2488, 0.1242, 0.5498], ["Hg", "4a", 0.0189, 0.9973, 0.3472], ["Sn", "4a", 0.01, 0.4798, 0.6531], ["Sn", "4a", 0.2326, 0.4255, 0.9847], ["Sn", "4a", 0.2382, 0.4464, 0.3223], ["Se", "4a", 0.0059, 0.1164, 0.9496], ["Se", "4a", 0.0127, 0.1059, 0.7381], ["Se", "4a", 0.027, 0.8781, 0.2291], ["Se", "4a", 0.0354, 0.8682, 0.4592], ["Se", "4a", 0.2345, 0.6315, 0.1593], ["Se", "4a", 0.2362, 0.6218, 0.9526], ["Se", "4a", 0.2376, 0.8602, 0.8518], ["Se", "4a", 0.2431, 0.6429, 0.3557]]}}, "notes_on_the_results": {"notes": ["It was stopped before it finished."]}, "run_times": {"this_calculation": ["The learned potential PET-MAD, first guess at the structure, which DFT may not use (56 atoms): 12 s on 4 vCPUs (AMD EPYC).", "VASP, SCAN single point, unfinished (56 atoms, 4 k-points, spin-polarised, light settings): 6.0 h on 16 vCPUs (Intel Xeon).", "Together these used 96 vCPU-hours."]}}